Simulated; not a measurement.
{"formula": "Ir3Si5", "space_group": "P2_1/c", "property": "Bader charges", "method": {"name": "r²SCAN, with Bader's analysis of the density", "program": "our DFT code", "known_error": "In our tests on over 100 crystals, our DFT code's and VASP's mean charges of an element differed by 0.01 e in the median, and by about 0.3 e at most, in perchlorates, where our DFT code's match a calculation with all the electrons."}, "notes": ["Sites are numbered by element in the order of the structure's list, and are given only where an element's atoms differ by 0.05 e or more.", "A Bader charge is not an oxidation state: in a salt it's usually smaller, and in an alloy it also counts how the atoms share the space.", "Our own script averages the atoms' charges, and gives any maximum of the density on a bond between two like atoms of a non-metal or metalloid to those atoms.", "The values leave out spin–orbit coupling.", "The remaining notes are on the crystal's structure and ground state.", "In an intermetallic compound, boride, carbide or silicide of a transition metal, the gap in r²SCAN can be too wide as well as too narrow."], "structure": {"cell": {"a": 6.427, "b": 14.223, "c": 11.563, "beta": 116.51}, "sites": [["Ir", "4e", 0.0491, 0.2475, 0.2557], ["Ir", "4e", 0.0801, 0.5432, 0.2725], ["Ir", "4e", 0.2332, 0.6642, 0.9941], ["Ir", "4e", 0.236, 0.6662, 0.6329], ["Ir", "4e", 0.4283, 0.0983, 0.1111], ["Ir", "4e", 0.4324, 0.0933, 0.6033], ["Si", "4e", 0.0482, 0.1495, 0.0912], ["Si", "4e", 0.0732, 0.1573, 0.4316], ["Si", "4e", 0.1339, 0.1094, 0.6716], ["Si", "4e", 0.1387, 0.1133, 0.8912], ["Si", "4e", 0.2569, 0.5105, 0.924], ["Si", "4e", 0.2587, 0.5123, 0.7052], ["Si", "4e", 0.328, 0.5566, 0.165], ["Si", "4e", 0.3507, 0.5627, 0.5086], ["Si", "4e", 0.3827, 0.7482, 0.8562], ["Si", "4e", 0.4473, 0.2197, 0.3066]], "relaxed_in": "r²SCAN", "starting_structure": "a calculated one from the Materials Project"}, "values": {"mean_charges_e": {"Ir": -1.88, "Si": 1.13}, "charges_of_unlike_sites_e": {"Ir1": -1.77, "Ir2": -1.73, "Ir3": -1.87, "Ir4": -1.8, "Ir5": -2.08, "Ir6": -2.03, "Si1": 1.25, "Si2": 1.12, "Si3": 1.16, "Si4": 1.12, "Si5": 1.37, "Si6": 1.27, "Si7": 1.31, "Si8": 1.03, "Si9": 0.77, "Si10": 0.88}, "mean_basin_volumes_Å3": {"Ir": 21.7, "Si": 10.6}}, "ground_state": {"method": "r²SCAN", "program": "our DFT code", "energy_above_hull_meV_per_atom": 0, "magnetic_order": "none"}, "run_times": {"this_property": ["Our DFT code, r²SCAN single point with Bader charges (64 atoms, 48 k-points): 2.0 min on 16 vCPUs (AMD EPYC)."]}}